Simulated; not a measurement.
{"formula": "PbSbO2I", "space_group": "Cmcm", "property": "effective masses", "method": {"name": "r²SCAN without spin–orbit coupling or phonons, as the bare bands' conductivity masses, averaged over each edge's carriers at 300 K", "program": "The DFT code and BoltzTraP2 26.3.1", "known_error": "Without spin–orbit coupling, masses in compounds of Tl, Pb, Bi, Po or At can be far off, and in our tests on two lead chalcogenides were about four times the measured ones or more."}, "notes": ["A carrier's mass is the harmonic mean over directions.", "The distance to the next band is the least at one k-point, among the states within 0.1 eV of the edge.", "Spin–orbit coupling on its heavy atoms can change the masses markedly.", "Coordinates of k are in the reciprocal axes of the conventional cell.", "The remaining notes are on the crystal's structure and ground state.", "The gap in r²SCAN is typically 20 to 30% too narrow, by our tests.", "With spin–orbit coupling a gap in r²SCAN is usually too narrow, so it needn't be nearer the real one than the gap without."], "structure": {"cell": {"a": 5.803, "b": 13.757, "c": 5.566}, "sites": [["Pb", "4c", 0, 0.1014, 0.25], ["Sb", "4c", 0, 0.4305, 0.25], ["O", "8e", 0.2787, 0, 0], ["I", "4c", 0, 0.7562, 0.25]], "relaxed_in": "r²SCAN", "starting_structure": "a calculated one from the Open Quantum Materials Database"}, "values": {"electron_mass_mₑ": 0.36, "electron_masses_by_direction_mₑ": {"along b": 0.33, "along a": 0.34, "along c": 0.43}, "electron_density_of_states_mass_mₑ": 0.37, "effective_density_of_conduction_states_at_300_K_per_cm3": 5.6e+18, "conduction_bottom_at": "Γ", "distance_to_the_next_conduction_band_eV": 0.11, "hole_mass_mₑ": 1.0, "hole_masses_by_direction_mₑ": {"along c": 0.78, "along b": 1.2, "along a": 1.2}, "hole_density_of_states_mass_mₑ": 3.2, "effective_density_of_valence_states_at_300_K_per_cm3": 1.4e+20, "valence_top_at": "near k = (0, 1, 0.36)", "distance_to_the_next_valence_band_eV": 0.32}, "ground_state": {"method": "r²SCAN", "program": "dft", "energy_above_hull_meV_per_atom": 0, "magnetic_order": "none"}, "run_times": {"this_property": ["r²SCAN single point with band energies, 2 runs (10 atoms, 48 k-points): 8 s (bands at 1 k-point) and 16 s (bands at 50 k-points) on 4 vCPUs (Intel Xeon).", "r²SCAN single point with band energies, 5 runs (10 atoms, 48 k-points): from 11 s (bands at 285 k-points) to 19 s (bands at 320 k-points) on 16 vCPUs (Intel Xeon), summing to 71 s.", "BoltzTraP2, band interpolation and Boltzmann transport (10 atoms, 6 bands, 801 irreducible k-points): 17 s on 4 vCPUs (Intel Xeon).", "Together these used 22 vCPU-minutes."]}}